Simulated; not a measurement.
{"formula": "CaMg2Zn9", "space_group": "R-3m", "property": "relaxed structure and formation energy", "method": {"name": "r²SCAN", "program": "dft", "known_error": "On alloys and other crystals with few anions or none in our tests, it missed measured formation enthalpies by 0.05 eV per atom and volumes by 1.5% on average. Its competing phases and elements may have used any of our builds. Put on one zero, their energies agreed within 0.13 meV per atom in nine of ten, but about one magnetic run in fifty ended in another state."}, "notes": ["A learned potential took the relaxation's first steps, and DFT finished it. No distortion of lower symmetry was looked for, except any that an order of spins or orbitals brings, so the crystal may be unstable against one.", "The hull is built from a list of measured and predicted phases of these elements, in the same method. Most of those were relaxed by a learned potential and then loosely by DFT, which in a few left the potential's cell as it was.", "The states at the Fermi level are averaged over about 0.1 eV.", "A label such as Zn1 counts that element's sites, in the structure's order.", "The formation energy is relative to fcc Ca, hcp Mg and hcp Zn.", "Our list of phases has no other structure of this formula, so none was compared."], "structure": {"cell": {"a": 5.225, "c": 25.062}, "sites": [["Ca", "3a", 0, 0, 0], ["Mg", "6c", 0, 0, 0.1422], ["Zn", "3b", 0, 0, 0.5], ["Zn", "6c", 0, 0, 0.3335], ["Zn", "18h", 0.1646, 0.8354, 0.2485]], "relaxed_in": "r²SCAN", "before_relaxation": {"source": "a calculated one from the Alexandria database", "space_group": "R-3m", "cell": {"a": 5.275, "c": 25.661}, "sites": [["Ca", "3a", 0, 0, 0], ["Mg", "6c", 0, 0, 0.1424], ["Zn", "3b", 0, 0, 0.5], ["Zn", "6c", 0, 0, 0.3337], ["Zn", "18h", 0.1643, 0.8357, 0.2484]]}}, "values": {"formation_energy_eV_per_atom": -0.221, "energy_above_hull_meV_per_atom": 0, "cohesive_energy_eV_per_atom": 1.78, "band_gap_eV": 0.0, "states_at_fermi_level_per_eV_per_atom": 0.27, "unenhanced_sommerfeld_coefficient_mJ_per_K2_per_mol_of_atoms": 0.64, "density_g_per_cm3": 5.69, "volume_Å3_per_atom": 16.46, "magnetic_order": "none", "dimensions_of_bonding": 3, "is_polar": false, "nearest_neighbours_Å": {"Zn–Zn": 2.56, "Mg–Zn": 2.98, "Ca–Zn": 3.02}, "neighbours": {"Ca": "18 Zn (6 at 3.02 and 12 at 3.37 Å) and 2 Mg at 3.56 Å", "Mg": "12 Zn (6 at 2.98, 3 at 3.05 and 3 at 3.08 Å), 3 Mg at 3.26 Å and 1 Ca at 3.56 Å", "Zn1": "6 Zn at 2.56 Å and 6 Mg at 3.08 Å [icosahedron]", "Zn2": "9 Zn (3 at 2.60, 3 at 2.61 and 3 at 3.02 Å) and 3 Ca at 3.02 Å", "Zn3": "7 Zn at 2.56 to 2.65 Å, 3 Mg (2 at 2.98 and 1 at 3.05 Å) and 2 Ca at 3.37 Å [icosahedron]"}, "lowest_mixture_of_other_formulas": [{"formula": "CaMgZn5", "space_group": "Pnma", "share_of_atoms": 0.422, "formation_energy_eV_per_atom": -0.263, "structure_is_from": "Alexandria"}, {"formula": "MgZn2", "space_group": "P6_3/mmc", "share_of_atoms": 0.302, "formation_energy_eV_per_atom": -0.165, "structure_is_from": "the Materials Project"}, {"formula": "Ca4MgZn43", "space_group": "C222", "share_of_atoms": 0.276, "formation_energy_eV_per_atom": -0.207, "structure_is_by_analogy": true}], "energy_above_that_mixture_meV_per_atom": -3}, "notes_on_the_results": {"notes": ["The relaxed crystal is itself among the listed phases, one from Alexandria.", "No lower state came from starting with parallel spins."]}, "run_times": {"relaxation_and_ground_state": ["The learned potential PET-MAD, first guess at the structure, which DFT may not use (12 atoms): 16 s on 4 vCPUs (Intel Xeon).", "r²SCAN single point, 5 runs (12 atoms): from 9 s (196 k-points, light settings) to 23 s (500 k-points) on 4 vCPUs (AMD EPYC), summing to 79 s.", "r²SCAN relaxation (12 atoms, 196 k-points, 4 steps): 9 s on 16 vCPUs (AMD EPYC).", "r²SCAN single point with band energies (12 atoms, 256 k-points, bands at 150 k-points): 13 s on 16 vCPUs (AMD EPYC).", "Together these used 12 vCPU-minutes."]}}